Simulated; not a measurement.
{"formula": "Ba3YMnS6", "space_group": "R-3c", "property": "surface energy and work function", "of": {"face": "(1 0 -1 1)", "terminations": ["S, with BaY at 0.34 Å beneath it as cut", "Ba, with S at 0.36 Å beneath it as cut"]}, "method": {"name": "r²SCAN+rVV10 on a slab", "program": "dft", "known_error": "In our r²SCAN tests on four faces of Fe and Ni, work functions were 0.25 to 1.0 eV too low, and Fe's mean surface energy matched measurement; other magnets' are untested."}, "notes": ["The slab was started in the crystal's magnetic order, and no other was tried at the face.", "The surface stress is rough: in our test on one face of a metal, it went from 0.8 to 1.9 N/m with the mesh and the thickness.", "The moments are sizes, for each element's outermost atoms, however deep those lie. Each is within a sphere whose radius is about 0.4 of its atom's shortest bond, so a change in that bond at the face changes the value by that alone.", "The cut breaks 14.7 Ba–S (3.18 to 3.31 Å), 2.9 Y–S (2.73 Å) and 1.5 Mn–S (2.51 Å) bonds per nm², for the two new faces together.", "The slab's two sides differ, so its energy and stress are their means, and any pair of numbers is in the order of the terminations.", "The slab is bare and stoichiometric. A learned potential (PET-OMat) chose its cut and starting positions, from which r²SCAN+rVV10 relaxed it, with its middle held. A reconstruction may have been missed, and no other thickness was tried.", "The remaining notes are on the crystal's structure and ground state.", "Without a U, r²SCAN+rVV10 can turn an insulating sulfide or selenide with moments into a metal, as r²SCAN did GaV₄S₈ in our tests, though most such metals had no gap in HSE06 either.", "r²SCAN+rVV10 can give a metal moments that are too large, or that the real one lacks, and can choose the wrong order."], "caution": "The crystal's structure or ground state is in some doubt; see the notes after the results.", "structure": {"cell": {"a": 11.977, "c": 13.544}, "sites": [["Ba", "18e", 0.379, 0, 0.25], ["Y", "6a", 0, 0, 0.25], ["Mn", "6b", 0, 0, 0], ["S", "36f", 0.0275, 0.1787, 0.3873]], "relaxed_in": "r²SCAN+rVV10", "starting_structure": "a guess, made by putting other elements into another crystal's structure, and relaxing or resizing it with learned potentials", "slab": {"atoms": 44, "thickness_A": 16.5, "surface_cell": {"a": 8.26, "b": 8.26, "gamma": 93.0}}}, "values": {"mean_surface_energy_J_per_m2": 0.82, "work_function_eV": [3.93, 3.97], "mean_tensile_surface_stress_averaged_over_directions_N_per_m": 0.5, "outer_atoms_move_out_from_slab_middle_A": [{"S": 0.07}, {"Ba": -0.22}], "moment_within_spheres_of_topmost_atoms_μB": [{"Mn": 4.2}, {"Mn": 3.38}], "their_moment_within_spheres_in_the_crystal_μB": [{"Mn": 3.84}, {"Mn": 3.84}]}, "ground_state": {"method": "r²SCAN+rVV10", "program": "dft", "energy_above_hull_meV_per_atom": 0, "magnetic_order": "ferromagnetic"}, "notes_on_the_results": {"notes": ["Another cut of this face gives 0.81 J/m², as the mean of its two sides.", "The remaining notes are on the crystal's structure and ground state.", "The Mn ions lie on a symmetry axis and, by a rough count from the net moment, may have their d level partly filled. Uniform strains that split it led to no clearly lower state, but no run started from a Jahn–Teller distortion that alternates from ion to ion. So r²SCAN+rVV10 could have missed a gap that needs such a distortion, or an order of the orbitals or charges.", "The ground state's Fermi level lies about 0.3 eV above a gap of about 0.7 eV, with 2 electrons between them for every 22 atoms, and about 0.3 eV below a gap of about 0.9 eV, with 2 holes between them for every 22 atoms."]}, "run_times": {"this_property": ["The learned potential PET-OMat, first guess at the structure, which DFT may not use (22 atoms): 9 s on 4 vCPUs (AMD EPYC).", "The learned potential PET-OMat, screening and relaxations of candidate slabs, 4 runs: from 1.7 min (at most 96 atoms, 1 face) to 6.6 min (at most 96 atoms, 12 faces) on 16 vCPUs (AMD EPYC), summing to 15 min.", "r²SCAN+rVV10 relaxation in a fixed cell, 6 runs (44 atoms, spin-polarised, cell with vacuum): from 1.9 min (20 k-points, 5 steps) to 4.0 min (20 k-points, 6 steps) on 16 vCPUs (AMD EPYC), summing to 19 min.", "r²SCAN+rVV10 relaxation in a fixed cell (88 atoms, 12 k-points, spin-polarised, cell with vacuum, 5 steps): 5.2 min on 32 vCPUs (AMD EPYC).", "r²SCAN+rVV10 single point, 11 runs (spin-polarised): from 72 s (22 atoms, 392 k-points) to 6.4 min (88 atoms, 20 k-points, cell with vacuum) on 16 vCPUs (AMD EPYC), summing to 33 min.", "r²SCAN+rVV10 single point with band energies (44 atoms, 35 k-points, bands at 14 k-points, spin-polarised, cell with vacuum): 3.0 min on 16 vCPUs (AMD EPYC).", "Together these used 21 vCPU-hours.", "These runs were for 7 cuts of its faces together."]}}